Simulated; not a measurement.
{"formula": "Sb2Si3O9", "space_group": "P6_3/m", "property": "phonon spectrum", "method": {"name": "harmonic phonons by finite displacements in r²SCAN+rVV10", "program": "The DFT code for the forces and phonopy 4.13 for the interpolation, with our own scripts for the force constants and sums", "known_error": "In our tests of r²SCAN on insulators without moments, the highest optical frequency at Γ, without any longitudinal shift, was typically 1.3% from the measured one (91 crystals) and the entropy at 298 K 1.2% (62), with nine in ten within about 6 and 4%, but one soft polar mode was 30% too low."}, "notes": ["The force constants are from frozen waves at 4 distinct wavevectors, on a superlattice that is at least 13 Å across.", "The LO–TO splitting is from Born charges and ε∞ found by perturbation theory with r²SCAN.", "The optical frequencies at Γ are without the shift of the longitudinal modes.", "The sums over the modes are given whether or not the crystal survives to each temperature, and leave out anharmonicity and thermal expansion.", "An instability between the calculated wavevectors could be missed, as could a weak one to a uniform strain.", "The Debye temperature is that of a Debye spectrum with the same mean frequency, and can lie far from the usual one, which rests on the sound waves.", "The dispersion's lines are in the reciprocal axes of the conventional cell, and run from Γ up to the wave that doubles the primitive cell. A point with * is interpolated, which is least sure for the lowest branches, and can make a real mode imaginary. At ζ = 0 the longitudinal modes have their shift for that direction.", "The values leave out spin–orbit coupling.", "The remaining notes are on the crystal's structure and ground state.", "The gap in r²SCAN+rVV10 is typically 20 to 30% too narrow, by our tests."], "structure": {"cell": {"a": 6.879, "c": 9.147}, "sites": [["Sb", "4f", "1/3", "2/3", 0.0188], ["Si", "6h", 0.2799, 0.0753, 0.25], ["O", "6h", 0.0656, 0.8189, 0.25], ["O", "12i", 0.0995, 0.678, 0.6038]], "relaxed_in": "r²SCAN+rVV10", "starting_structure": "a calculated one from the Materials Project"}, "values": {"has_imaginary_modes": false, "highest_frequency_cm-1": 1126, "optical_frequencies_at_gamma_cm-1": [82, 82, 84, 88, 88, 98, 98, 124, 124, 133, 133, 146, 157, 162, 166, 196, 196, 203, 203, 205, 205, 216, 216, 227, 248, 258, 275, 290, 290, 292, 292, 318, 336, 345, 345, 360, 368, 368, 374, 374, 377, 377, 380, 432, 432, 446, 446, 468, 487, 518, 518, 519, 519, 563, 568, 570, 571, 655, 661, 749, 749, 760, 760, 934, 934, 942, 942, 945, 945, 956, 956, 989, 996, 997, 1034, 1046, 1046, 1049, 1049, 1056, 1085], "highest_longitudinal_frequency_at_gamma_cm-1": 1126, "frequencies_at_zone_boundary_cm-1": {"A": [51, 51, 51, 51, 65, 65, 99, 99, 99, 99, 127, 127, 127, 127, 149, 149, 167, 167, 199, 199, 199, 199, 212, 212, 212, 212, 229, 229, 291, 291, 291, 291, 296, 296, 326, 326, 354, 354, 354, 354, 374, 374, 379, 379, 379, 379, 440, 440, 440, 440, 477, 477, 518, 518, 518, 518, 560, 560, 583, 583, 657, 657, 755, 755, 755, 755, 935, 935, 935, 935, 953, 953, 953, 953, 996, 996, 1039, 1039, 1047, 1047, 1047, 1047, 1111, 1111], "M": [54, 59, 65, 69, 78, 81, 82, 93, 99, 111, 113, 132, 133, 134, 136, 145, 171, 174, 179, 189, 198, 213, 216, 216, 219, 223, 231, 238, 250, 256, 267, 278, 289, 296, 309, 343, 347, 350, 353, 368, 370, 373, 373, 374, 415, 421, 443, 445, 449, 468, 481, 487, 500, 528, 535, 537, 544, 557, 560, 578, 649, 651, 746, 747, 756, 778, 935, 937, 947, 947, 950, 957, 973, 987, 994, 995, 1013, 1027, 1035, 1041, 1053, 1056, 1058, 1106], "L": [60, 60, 76, 76, 81, 81, 93, 93, 106, 106, 114, 114, 131, 131, 139, 139, 176, 176, 182, 182, 205, 205, 214, 214, 222, 222, 237, 237, 255, 255, 272, 272, 294, 294, 321, 321, 353, 353, 356, 356, 368, 368, 377, 377, 418, 418, 443, 443, 456, 456, 479, 479, 526, 526, 536, 536, 557, 557, 563, 563, 650, 650, 748, 748, 762, 762, 936, 936, 947, 947, 952, 952, 979, 979, 994, 994, 1020, 1020, 1035, 1035, 1055, 1055, 1090, 1090]}, "dispersion_cm-1": {"(ζ, 0, 0)": {"ζ = 0": [0, 0, 0, 82, 82, 84, 88, 88, 98, 98, 124, 124, 133, 133, 146, 157, 162, 166, 196, 203, 203, 205, 205, 216, 216, 224, 227, 248, 258, 275, 290, 290, 292, 308, 318, 336, 345, 345, 360, 369, 369, 374, 377, 377, 380, 388, 432, 446, 446, 467, 468, 487, 518, 518, 519, 519, 563, 568, 570, 571, 655, 661, 749, 760, 760, 781, 934, 942, 942, 945, 945, 956, 956, 985, 989, 996, 997, 1034, 1046, 1046, 1049, 1056, 1085, 1117], "ζ = 1/4*": [38, 49, 70, 72, 74, 79, 82, 92, 97, 100, 114, 118, 128, 131, 153, 156, 167, 172, 187, 193, 207, 209, 211, 216, 218, 219, 227, 243, 256, 263, 279, 285, 292, 299, 310, 341, 345, 357, 357, 365, 368, 373, 375, 375, 397, 406, 432, 446, 461, 465, 477, 480, 504, 514, 529, 536, 559, 562, 565, 574, 651, 655, 748, 754, 757, 779, 933, 940, 945, 946, 952, 956, 957, 985, 995, 997, 999, 1034, 1038, 1051, 1052, 1058, 1065, 1112], "ζ = 1/2": [54, 59, 65, 69, 78, 81, 82, 93, 99, 111, 113, 132, 133, 134, 136, 145, 171, 174, 179, 189, 198, 213, 216, 216, 219, 223, 231, 238, 250, 256, 267, 278, 289, 296, 309, 343, 347, 350, 353, 368, 370, 373, 373, 374, 415, 421, 443, 445, 449, 468, 481, 487, 500, 528, 535, 537, 544, 557, 560, 578, 649, 651, 746, 747, 756, 778, 935, 937, 947, 947, 950, 957, 973, 987, 994, 995, 1013, 1027, 1035, 1041, 1053, 1056, 1058, 1106]}, "(ζ, ζ, 0)": {"ζ = 0": [0, 0, 0, 82, 82, 84, 88, 88, 98, 98, 124, 124, 133, 133, 146, 157, 162, 166, 196, 203, 203, 205, 205, 216, 216, 224, 227, 248, 258, 275, 290, 290, 292, 308, 318, 336, 345, 345, 360, 369, 369, 374, 377, 377, 380, 388, 432, 446, 446, 467, 468, 487, 518, 518, 519, 519, 563, 568, 570, 571, 655, 661, 749, 760, 760, 781, 934, 942, 942, 945, 945, 956, 956, 985, 989, 996, 997, 1034, 1046, 1046, 1049, 1056, 1085, 1117], "ζ = 1/3*": [58, 61, 61, 74, 74, 84, 90, 93, 112, 112, 122, 122, 126, 126, 128, 135, 186, 186, 190, 190, 202, 202, 205, 210, 216, 223, 223, 250, 253, 253, 270, 270, 292, 292, 303, 342, 352, 353, 353, 367, 367, 370, 370, 376, 426, 426, 444, 453, 463, 463, 474, 474, 519, 519, 528, 538, 538, 556, 560, 581, 645, 655, 748, 748, 764, 764, 932, 932, 948, 948, 948, 958, 986, 986, 991, 996, 1023, 1026, 1026, 1037, 1054, 1054, 1083, 1083], "ζ = 1/2": [54, 59, 65, 69, 78, 81, 82, 93, 99, 111, 113, 132, 133, 134, 136, 145, 171, 174, 179, 189, 198, 213, 216, 216, 219, 223, 231, 238, 250, 256, 267, 278, 289, 296, 309, 343, 347, 350, 353, 368, 370, 373, 373, 374, 415, 421, 443, 445, 449, 468, 481, 487, 500, 528, 535, 537, 544, 557, 560, 578, 649, 651, 746, 747, 756, 778, 935, 937, 947, 947, 950, 957, 973, 987, 994, 995, 1013, 1027, 1035, 1041, 1053, 1056, 1058, 1106]}, "(0, 0, ζ)": {"ζ = 0": [0, 0, 0, 82, 82, 84, 88, 88, 98, 98, 124, 124, 133, 133, 148, 157, 162, 166, 196, 196, 203, 203, 205, 205, 216, 216, 227, 248, 275, 290, 290, 292, 292, 304, 318, 336, 345, 345, 360, 369, 369, 374, 374, 377, 377, 388, 432, 432, 446, 446, 468, 487, 518, 518, 519, 519, 563, 570, 571, 578, 655, 661, 749, 749, 760, 760, 934, 934, 942, 942, 945, 945, 956, 956, 996, 997, 1034, 1046, 1046, 1049, 1049, 1056, 1085, 1126], "ζ = 1/4*": [26, 26, 36, 71, 71, 80, 94, 94, 99, 99, 125, 125, 131, 131, 147, 156, 161, 169, 197, 197, 201, 201, 209, 209, 215, 215, 227, 238, 285, 290, 290, 292, 292, 302, 320, 333, 348, 348, 362, 362, 364, 378, 378, 378, 378, 384, 435, 435, 444, 444, 471, 484, 518, 518, 518, 518, 561, 563, 579, 581, 655, 660, 751, 751, 758, 758, 934, 934, 938, 938, 949, 949, 955, 955, 996, 997, 1035, 1046, 1046, 1048, 1049, 1049, 1096, 1122], "ζ = 1/2": [51, 51, 51, 51, 65, 65, 99, 99, 99, 99, 127, 127, 127, 127, 149, 149, 167, 167, 199, 199, 199, 199, 212, 212, 212, 212, 229, 229, 291, 291, 291, 291, 296, 296, 326, 326, 354, 354, 354, 354, 374, 374, 379, 379, 379, 379, 440, 440, 440, 440, 477, 477, 518, 518, 518, 518, 560, 560, 583, 583, 657, 657, 755, 755, 755, 755, 935, 935, 935, 935, 953, 953, 953, 953, 996, 996, 1039, 1039, 1047, 1047, 1047, 1047, 1111, 1111]}}, "density_of_states": {"bin_width_cm-1": 100, "percent_of_modes": [10, 14, 16, 13, 9, 10, 2, 5, 0, 12, 9, 1]}, "mean_frequency_cm-1": 471, "mean_frequency_by_element_cm-1": {"Sb": 167, "Si": 593, "O": 497}, "debye_temperature_of_the_mean_frequency_K": 903, "widest_gap_cm-1": 150, "branch_groups": [{"branches": 52, "range_cm-1": [0, 487], "kinetic_energy_percent": {"O": 64, "Sb": 22, "Si": 14}}, {"branches": 8, "range_cm-1": [500, 583], "kinetic_energy_percent": {"O": 62, "Si": 32}}, {"branches": 2, "range_cm-1": [645, 661], "kinetic_energy_percent": {"O": 50, "Si": 48}}, {"branches": 4, "range_cm-1": [746, 781], "kinetic_energy_percent": {"Si": 59, "O": 40}}, {"branches": 18, "range_cm-1": [931, 1126], "kinetic_energy_percent": {"O": 73, "Si": 27}}], "zero_point_energy_meV_per_atom": 87.5, "vibrational_free_energy_meV_per_atom": {"50 K": 87, "100 K": 86, "200 K": 77, "298 K": 62, "600 K": -16, "1000 K": -171}, "vibrational_entropy_J_per_K_mol_atoms": {"50 K": 1.5, "100 K": 4.9, "200 K": 11.7, "298 K": 17.6, "600 K": 31.1, "1000 K": 42.8}, "isochoric_heat_capacity_J_per_K_mol_atoms": {"50 K": 3.0, "100 K": 7.1, "200 K": 12.9, "298 K": 16.6, "600 K": 21.7, "1000 K": 23.6}, "isochoric_specific_heat_at_298_K_J_per_g_K": 0.491, "mean_on_site_force_constant_N_per_m": {"Sb": 320, "Si": 742, "O": 332}, "rms_displacement_along_one_axis_at_298_K_Å": {"Sb": 0.08, "Si": 0.074, "O": 0.108}, "rms_displacement_along_one_axis_at_0_K_Å": {"Sb": 0.035, "Si": 0.042, "O": 0.061}, "rms_displacement_by_axis_at_298_K_Å": {"Sb": {"c": 0.076, "perpendicular to c": 0.082}, "Si": {"c": 0.085, "perpendicular to c": 0.068}, "O": {"c": 0.121, "perpendicular to c": 0.101}}}, "ground_state": {"method": "r²SCAN+rVV10", "program": "dft", "energy_above_hull_meV_per_atom": 0, "magnetic_order": "none"}, "notes_on_the_results": {"notes": ["The zone's boundary is listed only where a wave doubles the cell. The softest mode there has 55% of its kinetic energy on Sb, 29% on O and 16% on Si, and moves the atoms mostly perpendicular to c."]}, "run_times": {"this_property": ["r²SCAN+rVV10 single point (28 atoms, 48 k-points): 24 s on 4 vCPUs (AMD EPYC).", "r²SCAN+rVV10 single point, 69 runs: from 7 s (28 atoms, 48 k-points) to 28 s (56 atoms, 24 k-points) on 16 vCPUs, summing to 23 min.", "r²SCAN DFPT permittivity and Born charges with their ground state (28 atoms, 48 k-points, further k-points of its own for the field's response): 4 s on one H100 GPU.", "phonopy, phonon spectrum and thermal properties from given force constants (28 atoms): 8 s on 4 vCPUs (AMD EPYC).", "phonopy, phonon density of states from given force constants (28 atoms): 3 s on 4 vCPUs (AMD EPYC).", "phonopy, phonon dispersion from given force constants (28 atoms): 2 s on 4 vCPUs (AMD EPYC).", "Together these used 6.1 vCPU-hours and 4 s of an H100."]}}